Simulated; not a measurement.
{"formula": "HfZrRh2Sb2", "space_group": "R3m", "property": "piezoelectric response", "method": {"name": "r²SCAN, from the Berry phases and stresses of strained cells, the Born charges and the vibrations at Γ, at 0 K", "program": "dft", "known_error": "In our tests of r²SCAN on three crystals like wurtzite, d₃₃ was 2 to 20% from the measured one, and a soft crystal's coefficients, or those whose electrons' and atoms' parts largely cancel, can be much further off."}, "notes": ["The coefficients are the independent ones of one domain, in Voigt's notation, with x along a and y in the plane of a and b. e is for a held strain, and d for a free crystal. Both change sign in the inverted crystal.", "The values leave out spin–orbit coupling.", "The remaining notes are on the crystal's structure and ground state.", "The gap in r²SCAN is typically 20 to 30% too narrow, by our tests."], "structure": {"cell": {"a": 4.441, "c": 21.761}, "sites": [["Hf", "3a", 0, 0, 0], ["Zr", "3a", 0, 0, 0.4999], ["Rh", "3a", 0, 0, 0.1245], ["Rh", "3a", 0, 0, 0.6254], ["Sb", "3a", 0, 0, 0.2504], ["Sb", "3a", 0, 0, 0.7496]], "relaxed_in": "r²SCAN", "starting_structure": "a calculated one from the Alexandria database"}, "values": {"largest_longitudinal_e_C_per_m2": 0.32, "largest_longitudinal_d_pC_per_N": 2.2, "largest_shear_d_pC_per_N": 3.8, "size_of_hydrostatic_d_pC_per_N": 0.0, "largest_longitudinal_g_mV_m_per_N": 11.6, "largest_thickness_coupling_k2_percent": 0.2, "largest_shear_thickness_coupling_k2_percent": 0.6, "largest_clamped_film_e31f_C_per_m2": 0.31, "largest_harvesting_figure_GPa": 0.52, "e_C_per_m2": {"e15": 0.16, "e22": 0.22, "e31": 0.16, "e33": -0.31}, "d_pC_per_N": {"d15": 2.2, "d22": 1.5, "d31": 1.1, "d33": -2.2}, "elastic_constants_GPa": {"C11": 246, "C12": 105, "C13": 103, "C33": 249, "C44": 67.8, "C14": -3.5}}, "ground_state": {"method": "r²SCAN", "program": "dft", "energy_above_hull_meV_per_atom": 0, "magnetic_order": "none"}, "notes_on_the_results": {"notes": ["The longitudinal e is largest in size along (x, y, z) = (0.00, 0.94, 0.33), at +0.32 C/m². Of that, +0.11 comes from the electrons with the atoms held, and +0.21 from the atoms' shifts, to which the vibration at 197 cm⁻¹ (63% Rh and 31% Sb, by kinetic energy) gives +0.26.", "A plate's most nearly longitudinal thickness vibration has a coupling k² of up to 0.2%, with the plate's normal along (x, y, z) = (0.00, 0.94, 0.33). Along it, the static permittivity with the cell held is 21.2, and the stiffness against stretching is 249 GPa. A shear thickness vibration's k² is up to 0.6%, with the normal along a. Its motion is along (x, y, z) = (0.00, 0.82, −0.57), with an e of 0.28 C/m² in size and a stiffness at zero field of 72.9 GPa. The static permittivity along that normal is 21.2.", "In a film that its substrate holds in the plane, the transverse coefficient e₃₁,f, which is the charge on its faces for a stretch in the plane, is up to 0.31 C/m² in size, with the film's normal along (x, y, z) = (0.00, 0.99, 0.10). With that normal, e₃₁,f is −0.31 C/m² for a stretch along (x, y, z) = (1.00, 0.00, 0.00), against −0.17 for one across that. Of the −0.31, −0.11 comes from the electrons with the atoms held, and −0.20 from the atoms' shifts, to which the vibration at 197 cm⁻¹ (63% Rh and 31% Sb, by kinetic energy) gives −0.30. The harvesting figure e₃₁,f²/ε is up to 0.52 GPa, with the normal along (x, y, z) = (0.00, 0.99, 0.11), where the film's relative permittivity is 21.2.", "In size, the largest longitudinal d is 2.2 pC/N, along (x, y, z) = (0.00, 0.94, 0.33). The largest voltage coefficient g of a plate with electrodes on its faces, which is d over the free crystal's permittivity, both along its normal, is 11.6 mV m/N, along (x, y, z) = (0.00, 0.94, 0.33). The largest shear coefficient of any cut is 3.8 pC/N in size, with the field along a, and the shear in a plane that contains the field. The hydrostatic coefficient, which is the polarisation that an equal pressure on all sides gives, is 0.0 pC/N in size. For a field along the polar axis, in whichever sense gives the larger result, the least of the three principal strain coefficients is −1.1 pC/N."]}, "run_times": {"this_property": ["r²SCAN DFPT Γ-point phonons, permittivity and Born charges with their ground state (6 atoms, 108 k-points, further k-points of its own for the field's response): 83 s on 4 vCPUs (Intel Xeon).", "r²SCAN single point with Berry-phase polarisation, 5 runs (6 atoms, 8×8×8 k-mesh): 25 to 46 s each on 4 vCPUs (Intel Xeon), summing to 3.4 min.", "Together these used 19 vCPU-minutes."]}}